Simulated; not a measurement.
{"formula": "C18H20CoN4O6", "space_group": "P-1", "property": "relaxed structure and formation energy", "method": {"name": "r²SCAN+rVV10", "program": "dft", "known_error": "On molecular and organic crystals with hydrogen in our tests, none with a Hubbard U, it put 14 formation energies 0.1 eV per atom below their measured enthalpies, and made volumes 5% too small, on average. Its competing phases and elements may have used one too. Put on one zero, their energies agreed within 0.13 meV per atom in nine of ten, but about one magnetic run in fifty ended in another state."}, "notes": ["The hull is built from a list of measured and predicted phases of these elements, in the same method. Most of those were relaxed by a learned potential and then loosely by DFT, which in a few left the potential's cell as it was.", "In our tests the cohesive energies of 22 transition metals missed by 0.4 eV per atom on average, and a compound carries its elements' errors in proportion.", "The formation energy leaves out zero-point energy, which matters with so much hydrogen, and in our tests those of compounds rich in N–H bonds lay 0.06 to 0.19 eV per atom below their measured enthalpies.", "An organic compound can lie far above the hull and still keep, since its bonds change only over high barriers.", "The groups are judged by their atoms' distances, and leave out bonds to metals.", "A label such as N1 counts that element's sites, in the structure's order.", "The formation energy is relative to N₂ molecules, H₂ molecules, ferromagnetic fcc Co (lower in r²SCAN+rVV10 than its usual form), graphite and O₂ molecules.", "Our list of phases has no other structure of this formula, so none was compared.", "Without a U, the gap in r²SCAN+rVV10 of a compound with moments on an open d shell can be several times too narrow.", "r²SCAN+rVV10 can choose the wrong magnetic order, or give one to a crystal that really has none."], "caution": "Some of these results are doubtful; see the notes after them.", "values": {"formation_energy_eV_per_atom": -0.352, "energy_above_hull_meV_per_atom": 137, "cohesive_energy_eV_per_atom": 4.98, "band_gap_eV": 1.72, "gap_is_direct": false, "least_direct_gap_eV": 1.74, "density_g_per_cm3": 1.71, "volume_Å3_per_atom": 8.87, "magnetic_order": "ferromagnetic", "kind_of_order_is_decided_in_this_method": false, "net_moment_μB_per_formula_unit": 3.0, "covalent_groups_of_non_metals_per_formula_unit": {"C7H6N2": 2, "H2O": 2, "C4H4O4": 1}, "dimensions_of_bonding": 1, "is_polar": false, "nearest_neighbours_Å": {"H–O": 0.98, "N–H": 1.02, "H–C": 1.08, "C–O": 1.26, "N–C": 1.32, "Co–O": 2.08}, "neighbours": {"N1": "2 C at 1.32 and 1.39 Å (106° apart) and 1 Co at 2.09 Å", "N2": "1 H at 1.02 Å and 2 C at 1.35 and 1.38 Å (C–N–C 107°)", "H1, H2, H3, H5, H8, H9 and H10": "1 C at 1.08 to 1.10 Å", "H4": "1 O at 0.99 Å, facing 1 O at 1.70 Å (O–H···O 166°)", "H6": "1 O at 0.98 Å, facing 1 O at 1.85 Å (O–H···O 154°)", "H7": "1 N at 1.02 Å, facing 1 O at 1.85 Å (N–H···O 156°)", "Co": "4 O (2 at 2.08 and 2 at 2.12 Å) and 2 N at 2.09 Å [CoO₄N₂ octahedron, angles 85 to 95°]", "C1, C3, C6 and C7": "1 H at 1.08 Å and 2 C at 1.39 to 1.40 Å (C–C–C 117 to 122°)", "C2 and C5": "1 N at 1.38 to 1.39 Å and 2 C at 1.39 to 1.41 Å", "C4": "1 H at 1.08 Å and 2 N at 1.32 and 1.35 Å (N–C–N 113°)", "C8": "2 O at 1.26 and 1.28 Å (124° apart) and 1 C at 1.51 Å", "C9": "2 H at 1.09 and 1.10 Å (109° apart) and 2 C at 1.51 and 1.53 Å (C–C–C 111°)", "O1": "2 H at 0.98 and 0.99 Å (105° apart) and 1 Co at 2.12 Å", "O2": "1 C at 1.26 Å and 1 Co at 2.08 Å (C–O–Co 127°)", "O3": "1 C at 1.28 Å"}, "lowest_mixture_of_other_formulas": [{"formula": "(NH4)2CO3·H2O", "space_group": "Pnma", "share_of_atoms": 0.347, "formation_energy_eV_per_atom": -0.855, "structure_is_from": "OQMD"}, {"formula": "C", "share_of_atoms": 0.347}, {"formula": "NH3·H2O", "space_group": "Pbca", "share_of_atoms": 0.286, "formation_energy_eV_per_atom": -0.675}, {"formula": "Co", "share_of_atoms": 0.02}], "energy_above_that_mixture_meV_per_atom": 137}, "structure": {"cell": {"a": 6.878, "b": 8.55, "c": 8.764, "alpha": 101.4, "beta": 113.14, "gamma": 103.94}, "sites": [["N", "2i", 0.1297, 0.9864, 0.2542], ["N", "2i", 0.2664, 0.0654, 0.5445], ["H", "2i", 0.0682, 0.6479, 0.0715], ["H", "2i", 0.1678, 0.4479, 0.2355], ["H", "2i", 0.1806, 0.2349, 0.4011], ["H", "2i", 0.2781, 0.9775, 0.9033], ["H", "2i", 0.3231, 0.5389, 0.5578], ["H", "2i", 0.3142, 0.8452, 1.0019], ["H", "2i", 0.3213, 0.1374, 0.6714], ["H", "2i", 0.3015, 0.5189, 0.8538], ["H", "2i", 0.3829, 0.8296, 0.7271], ["H", "2i", 0.4781, 0.5395, 0.1698], ["Co", "1a", 0, 0, 0], ["C", "2i", 0.1348, 0.6863, 0.2129], ["C", "2i", 0.1668, 0.8498, 0.3082], ["C", "2i", 0.1901, 0.5758, 0.3056], ["C", "2i", 0.1911, 0.1107, 0.3988], ["C", "2i", 0.2537, 0.8987, 0.4922], ["C", "2i", 0.2775, 0.6271, 0.489], ["C", "2i", 0.3116, 0.7895, 0.5857], ["C", "2i", 0.3798, 0.2798, 0.0179], ["C", "2i", 0.4802, 0.5332, 0.9222], ["O", "2i", 0.1961, 0.8776, 0.9235], ["O", "2i", 0.2492, 0.2369, 0.0818], ["O", "2i", 0.4052, 0.1758, 0.9074]], "relaxed_in": "r²SCAN+rVV10", "before_relaxation": {"source": "a measured one from the Crystallography Open Database", "space_group": "P-1", "cell": {"a": 7.072, "b": 8.633, "c": 8.822, "alpha": 100.7, "beta": 112.49, "gamma": 104.78}, "sites": [["N", "2i", 0.1318, 0.9857, 0.2561], ["N", "2i", 0.2669, 0.0611, 0.5426], ["H", "2i", 0.0717, 0.6534, 0.0959], ["H", "2i", 0.153, 0.4655, 0.2454], ["H", "2i", 0.1907, 0.2142, 0.4011], ["H", "2i", 0.2643, 0.9654, 0.9072], ["H", "2i", 0.2973, 0.5472, 0.5433], ["H", "2i", 0.3067, 0.8548, 0.995], ["H", "2i", 0.3146, 0.1236, 0.6471], ["H", "2i", 0.3356, 0.5169, 0.8567], ["H", "2i", 0.3611, 0.8172, 0.702], ["H", "2i", 0.4651, 0.5277, 0.1488], ["Co", "1a", 0, 0, 0], ["C", "2i", 0.1277, 0.686, 0.2157], ["C", "2i", 0.1642, 0.8482, 0.3102], ["C", "2i", 0.1776, 0.5749, 0.3058], ["C", "2i", 0.1951, 0.1071, 0.3991], ["C", "2i", 0.2499, 0.8951, 0.4907], ["C", "2i", 0.2645, 0.6245, 0.4865], ["C", "2i", 0.3027, 0.7845, 0.5821], ["C", "2i", 0.3762, 0.2788, 0.0151], ["C", "2i", 0.4887, 0.5345, 0.925], ["O", "2i", 0.1948, 0.8789, 0.9262], ["O", "2i", 0.2456, 0.2343, 0.0769], ["O", "2i", 0.4058, 0.1787, 0.9088]]}}, "measured": ["Measured at 295 K: a = 7.072 Å, b = 8.633 Å, c = 8.822 Å, α = 100.70°, β = 112.49° and γ = 104.78° (Acta Crystallographica E, 2003; COD 2202278). The relaxed volume is 4.8% smaller. In the measured cell, the relaxed fractional coordinates put every atom but H within 0.09 Å of its measured place, and every H within 0.24 Å. A measured place of H is often rough, above all where it was found with X-rays, which hardly see H and put it too near the atom that it is bonded to."], "notes_on_the_results": {"notes": ["DFT reaches this structure both by itself and after a learned potential has taken the relaxation's first steps. No distortion of lower symmetry was looked for, except any that an order of spins or orbitals brings, so the crystal may be unstable against one.", "Another state ties with parallel spins, which are shown by convention.", "The lowest orders that were compared lie within 1 meV per magnetic atom of each other, so in this method the crystal would order only below about 10 K, if at all, unless other pairs of spins couple more strongly.", "The strongest bonds, judged by their lengths, form chains, and the shortest contact between those is H–O at 1.85 Å. Between atoms other than H it is O–O at 2.76 Å.", "The magnetic order is undecided, since the lowest states are too close to rank with confidence.", "The band gap is indirect, from the zone-boundary point k = (0.5, −0.5, 0) to the zone-boundary point k = (0.5, 0, −0.5). Both edges of the gap belong to the minority spin. The least direct gap within one spin lies at the zone-boundary point k = (0.5, −0.5, 0). Here k is in the reciprocal axes of the conventional cell."]}, "run_times": {"relaxation_and_ground_state": ["The learned potential PET-OMat, first guess at the structure, which DFT may not use (49 atoms): 17 s on 4 vCPUs (Intel Xeon).", "r²SCAN+rVV10 single point, 17 runs: from 8 s (49 atoms, 36 k-points, light settings) to 32 s (98 atoms, 18 k-points, spin-polarised, light settings) on 16 vCPUs (AMD EPYC), summing to 5.8 min.", "r²SCAN+rVV10 relaxation, 5 runs (spin-polarised): from 37 s (49 atoms, 18 k-points, 10 steps) to 1.7 min (98 atoms, 60 k-points, 2 steps) on 16 vCPUs (AMD EPYC), summing to 5.8 min.", "r²SCAN+rVV10 single point with band energies, 2 runs (49 atoms, 120 k-points, spin-polarised): 69 s (bands at 67 k-points) and 99 s (bands at 108 k-points) on 16 vCPUs (AMD EPYC).", "Together these used 3.9 vCPU-hours."]}}